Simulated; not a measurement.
{"formula": "ZnGa2Po4", "space_group": "P-42m", "property": "effective masses", "method": {"name": "r²SCAN+rVV10 without spin–orbit coupling or phonons, as the bare bands' conductivity masses, averaged over each edge's carriers at 300 K", "program": "The DFT code and BoltzTraP2 26.3.1", "known_error": "In our tests on two lead chalcogenides, of whose gaps spin–orbit coupling takes much, masses without it were about four times the measured ones or more."}, "notes": ["A carrier's mass is the harmonic mean over directions.", "The distance to the next band is the least at one k-point, among the states within 0.1 eV of the edge.", "A density-of-states mass gives the effective density of states at 300 K, and can lie under the conductivity mass where a band isn't parabolic.", "Coordinates of k are in the reciprocal axes of the conventional cell.", "The remaining notes are on the crystal's structure and ground state.", "Nearly all the compounds of Po from which the hull is built are copies of like elements' compounds, so a missing competing phase is likelier than usual.", "Without spin–orbit coupling, the gap in r²SCAN+rVV10 of a compound of Pb, Bi or Po can be far wider than the real one, as it is in PbTe and Bi₂Te₃.", "With spin–orbit coupling a gap in r²SCAN+rVV10 is usually too narrow, so it needn't be nearer the real one than the gap without."], "caution": "Some of these results are doubtful; see the notes after them.", "structure": {"cell": {"a": 6.103, "c": 6.156}, "sites": [["Zn", "1a", 0, 0, 0], ["Ga", "2f", 0.5, 0, 0.5], ["Po", "4n", 0.2715, 0.2715, 0.2269]], "relaxed_in": "r²SCAN+rVV10", "starting_structure": "a guess, made by putting other elements into another crystal's structure, with its cell estimated from like compounds, by learned potentials and a fit to DFT's volumes"}, "values": {"electron_mass_mₑ": 0.051, "electron_masses_by_direction_mₑ": {"in the ab plane": 0.047, "along c": 0.062}, "electron_density_of_states_mass_mₑ": 0.044, "effective_density_of_conduction_states_at_300_K_per_cm3": 2.3e+17, "conduction_bottom_at": "Γ", "distance_to_the_next_conduction_band_eV": 0.41, "hole_mass_mₑ": 0.51, "hole_masses_by_direction_mₑ": {"in the ab plane": 0.48, "along c": 0.59}, "hole_density_of_states_mass_mₑ": 1.9, "effective_density_of_valence_states_at_300_K_per_cm3": 6.7e+19, "valence_top_at": "near k = (0.11, 0.11, 0)", "distance_to_the_next_valence_band_eV": 0.0}, "ground_state": {"method": "r²SCAN+rVV10", "program": "dft", "energy_above_hull_meV_per_atom": 7, "magnetic_order": "none"}, "notes_on_the_results": {"notes": ["Spin–orbit coupling, which is left out, takes much of HSE06's gap, so the real masses may be far from these, and even several times lighter.", "The valence band comes within 0.02 eV of its top at Γ too.", "With spin–orbit coupling HSE06 leaves little or no gap, so the real crystal may be a semimetal without these band edges.", "The remaining notes are on the crystal's structure and ground state.", "The crystal lies 7 meV per atom above another structure of this formula, one built by analogy with a form of ZnGa₂Te₄, in space group I-4."]}, "run_times": {"this_property": ["r²SCAN+rVV10 single point with band energies, 2 runs (7 atoms, 5×5×5 k-mesh): 29 s (bands at 1 k-point) and 30 s (bands at 36 k-points) on 4 vCPUs (Intel Xeon).", "r²SCAN+rVV10 single point with band energies, 5 runs (7 atoms, 5×5×5 k-mesh): from 30 s (bands at 161 k-points) to 55 s (bands at 320 k-points) on 16 vCPUs (Intel Xeon), summing to 3.7 min.", "BoltzTraP2, band interpolation and Boltzmann transport (7 atoms, 5 bands, 676 irreducible k-points): 23 s on 4 vCPUs (AMD EPYC).", "Together these used 64 vCPU-minutes."]}}